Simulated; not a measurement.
{"formula": "BaCd2Ti2O7", "space_group": "Imm2", "property": "spin–orbit splittings at the band edges", "method": {"name": "r²SCAN with spin–orbit coupling", "program": "dft", "known_error": "In our tests on 11 semiconductors with no atom heavier than tellurium, r²SCAN's split-off energies were typically 5% under the measured ones (in Carrier and Wei, arXiv:cond-mat/0403409), while its gaps are usually too narrow, and its spin splittings have had only one test against measurement (Sakano et al., arXiv:1205.3005)."}, "notes": ["The bands, and so the gap, were made self-consistent with spin–orbit coupling, with no atom moved.", "Coordinates of k are in the reciprocal axes of the conventional cell.", "The remaining notes are on the crystal's structure and ground state.", "The gap in r²SCAN is typically 20 to 30% too narrow, by our tests."], "values": {"r²SCAN_gap_without_the_coupling_eV": 2.29, "r²SCAN_gap_with_the_coupling_eV": 2.29, "valence_top_at": "near k = (0.47, 0.01, 0.01)", "conduction_bottom_at": "Γ", "valence_spin_splitting_meV": 7, "conduction_spin_splitting_meV": 0, "conduction_spin_splitting_coefficient_α_eV_Å": "under 0.05"}, "structure": {"cell": {"a": 3.827, "b": 16.89, "c": 5.297}, "sites": [["Ba", "2a", 0, 0, 0], ["Cd", "4d", 0, 0.2743, 0.4619], ["Ti", "4d", 0, 0.3935, 0.9762], ["O", "2b", 0, 0.5, 0.8551], ["O", "4d", 0, 0.1117, 0.3968], ["O", "4d", 0, 0.2795, 0.8826], ["O", "4d", 0, 0.3975, 0.3132]], "relaxed_in": "r²SCAN", "starting_structure": "a calculated one from the Alexandria database"}, "ground_state": {"method": "r²SCAN", "program": "dft", "energy_above_hull_meV_per_atom": 64, "magnetic_order": "none"}, "notes_on_the_results": {"notes": ["Without the coupling, neither edge is a threefold level that lies clear of the other bands, so no split-off energy is given.", "Spins at the valence edge: the band's two branches lie 7.1 meV apart. The edge lies 0.187 Å⁻¹ from the zone-boundary point k = (0.5, 0.5, 0), where time reversal makes them meet, and 9.6 meV higher than the band there. That is more than the splitting, so the edge has been moved by something else, and no linear coefficient describes it.", "Spins at the conduction edge: the band's two branches lie within 1 meV of each other. Near Γ they have no splitting that is linear in k, or one with a coefficient under 0.05 eV Å. The fit gives about 0.016, which is too small to be resolved here."]}, "run_times": {"this_property": ["r²SCAN+SOC single point with band energies (12 atoms, 64 k-points, with a search for the band edges over many further k-points): 59 s on 16 vCPUs (Intel Xeon)."]}}